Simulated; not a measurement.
{"formula": "KErP4O12", "space_group": "P2_1", "property": "refractive index and optical absorption", "method": {"name": "r²SCAN by independent particles, moved to HSE06's gap, without excitons, local fields, phonons or spin–orbit coupling", "program": "our DFT code", "known_error": "We have no test with 4f electrons held in the core, and in our tests on 54 other crystals with direct gaps over 1.2 eV, it missed the refractive index measured below the gap by 3% on average."}, "notes": ["The 4f electrons of Er are held in the core, so every transition from or to them is missing, and the real crystal can absorb light below these onsets.", "The onsets share the error of HSE06's gap. In our tests on 19 crystals other than halides to which it gave over 6 eV, HSE06 missed the measured gap, mostly an edge of absorption, by 0.65 eV on average, and was usually too narrow.", "The remaining notes are on the crystal's structure and ground state.", "Er is calculated as trivalent, with its 4f electrons held in the core, so their moment and levels are left out. Its PAW file is pslibrary's, regenerated with an added f projector that was set by agreement with VASP.", "The gap in r²SCAN is usually too narrow, but the 4f levels that are left out, above all Pr's and Tb's, can really lie inside a wide gap, and make the real one narrower still."], "caution": "The crystal's structure or ground state is in some doubt; see the notes after the results.", "structure": {"cell": {"a": 7.218, "b": 8.259, "c": 7.816, "beta": 91.58}, "sites": [["K", "2a", 0.2336, -0.0115, 0.2805], ["Er", "2a", 0.2623, 0.3031, 0.7569], ["P", "2a", 0.0627, 0.9281, 0.9062], ["P", "2a", 0.1135, 0.5551, 0.4019], ["P", "2a", 0.4024, 0.7189, 0.9047], ["P", "2a", 0.5036, 0.9549, 0.6197], ["O", "2a", 0.0216, 0.7103, 0.3542], ["O", "2a", 0.0341, 0.413, 0.28], ["O", "2a", 0.0776, 0.4008, 0.9606], ["O", "2a", 0.111, 0.4989, 0.5822], ["O", "2a", 0.1786, 0.0759, 0.9281], ["O", "2a", 0.1895, 0.7703, 0.8967], ["O", "2a", 0.3343, 0.0579, 0.6159], ["O", "2a", 0.3219, 0.5684, 0.3412], ["O", "2a", 0.4124, 0.5552, 0.8274], ["O", "2a", 0.4795, 0.7475, 0.0808], ["O", "2a", 0.4634, 0.3545, 0.5351], ["O", "2a", 0.4897, 0.344, 0.2139]], "relaxed_in": "r²SCAN", "starting_structure": "a measured one from the Crystallography Open Database"}, "values": {"refractive_index_at_long_wavelengths": 1.6, "electronic_permittivity": 2.57, "refractive_index_at_589_nm": 1.61, "birefringence_at_long_wavelengths": 0.007, "birefringence_at_589_nm": 0.008, "abbe_number": 82, "onset_of_direct_absorption_at_1_per_μm_eV": 8.4, "onset_above_band_gap_eV": 0.98, "onset_of_direct_absorption_at_10_per_μm_eV": 8.98, "direct_absorption_at_589_nm_per_μm": 0, "efficiency_of_an_ideal_solar_cell_0.5_μm_thick_by_direct_absorption_percent": 0.0}, "ground_state": {"method": "r²SCAN", "program": "our DFT code", "energy_above_hull_meV_per_atom": 5, "magnetic_order_without_4f_moments": "none"}, "notes_on_the_results": {"notes": ["Every transition is moved up by 1.19 eV, which makes the least direct gap 7.46 eV, as in HSE06. The band gap in HSE06 is 7.42 eV, and without phonons nothing is absorbed between the two.", "The transition across r²SCAN's least direct gap, at Γ, is weak: its Kane energy 2|p|²/m is 0.12 eV, as a mean over polarisations. The first transition at that point whose mean Kane energy is 1 eV or more lies 1.26 eV higher.", "Direct absorption that is under 1 per μm, but can still matter in a thick piece, begins at the least direct gap of 7.46 eV.", "Some polarisation reaches 1 per μm at 8.34 eV, and at 8.51 eV all of them do, a spread of 0.17 eV. The first polarisation lies at 31° from c and the last at 23° from a, 80° apart.", "Up to 14 eV, the mean ε₂, smoothed by 0.1 eV, has a peak of 3.2 at 10.8 eV.", "The remaining notes are on the crystal's structure and ground state.", "Its volume ends 5% smaller than in the measured structure from which it began, which is beyond the usual error.", "The crystal lies 5 meV per atom above another structure of this formula, a measured one (COD 1529787) in space group P2_1/c."]}, "run_times": {"this_property": ["Our DFT code, HSE06 single point with band energies (36 atoms, 16 k-points, bands at 4 k-points): 5.1 min on 16 vCPUs (AMD EPYC).", "Our DFT code, r²SCAN single point with independent-particle optics (36 atoms, 36 k-points, 231 bands, k·p interpolation between the k-points): 56 s on 16 vCPUs (AMD EPYC).", "Our DFT code, r²SCAN single point with independent-particle optics (36 atoms, 36 k-points, 1 k-point for the optics, 81 empty bands): 28 s on 16 vCPUs (AMD EPYC).", "Together these used 1.7 vCPU-hours."]}}